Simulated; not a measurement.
{"formula": "Zr7O11N2", "space_group": "P1", "property": "electronic permittivity and Born charges", "method": {"name": "HSE06 perturbation theory, with the ions held, on the structure from r²SCAN", "program": "dft", "known_error": "In our tests of HSE06 on 19 crystals without moments, the electronic permittivity was typically 2% from the measured one, and at worst 35% too low."}, "notes": ["The indices and the reflectance, at normal incidence, hold well below the gap and above the vibrations, and the polarisability is by Clausius and Mossotti's relation. A single permittivity is a mean over directions, and the single index and the reflectance follow from the mean electronic permittivity. The principal indices are listed lowest first, and the birefringence is their spread.", "Tensors have x along a and y in the plane of a and b, and a Born tensor is that of the atom at its site's listed position, with a row for each direction of the field. An element's sites are numbered in the structure's order.", "The structure's stability wasn't tested in HSE06.", "The remaining notes are on the crystal's structure and ground state.", "The gap in r²SCAN is typically 20 to 30% too narrow, by our tests."], "values": {"electronic_permittivity": 5.14, "refractive_index": 2.27, "principal_refractive_indices": [2.258, 2.263, 2.278], "birefringence": 0.02, "reflectance_below_the_gap": 0.15, "electronic_polarisability_Å3_per_formula_unit": 32.5, "electronic_permittivity_tensor": [[5.17, 0.01, -0.03], [0.01, 5.11, 0], [-0.03, 0, 5.14]], "born_charges_e": [{"site": "Zr1", "mean": 5.23, "tensor": [[5.42, 0.66, 0.24], [0.62, 4.75, 0.12], [0.08, 0.25, 5.52]]}, {"site": "Zr2", "mean": 5.03, "tensor": [[4.87, -0.39, -0.54], [-0.22, 5.07, 0.14], [-0.31, 0.15, 5.16]]}, {"site": "Zr3", "mean": 5.43, "tensor": [[5.23, -0.66, -0.14], [-0.4, 5.41, -0.07], [-0.2, -0.04, 5.65]]}, {"site": "Zr4", "mean": 5.23, "tensor": [[5.02, 0.21, -0.5], [0.07, 5.38, 0.35], [-0.5, 0.4, 5.29]]}, {"site": "Zr5", "mean": 5.22, "tensor": [[5.4, 0.75, 0.1], [0.69, 4.96, 0.38], [0.14, -0.01, 5.29]]}, {"site": "Zr6", "mean": 5.52, "tensor": [[5.82, -0.25, -0.36], [-0.04, 5.26, -0.31], [-0.46, -0.24, 5.49]]}, {"site": "Zr7", "mean": 5.1, "tensor": [[5.81, -0.07, 0.22], [0.11, 5.03, 0.38], [0.27, 0.28, 4.45]]}, {"site": "Zr8", "mean": 5.27, "tensor": [[4.61, -0.25, 0.04], [-0.55, 5.64, 0.07], [0.03, 0.17, 5.55]]}, {"site": "Zr9", "mean": 5.16, "tensor": [[4.95, 0.2, 0.21], [0.36, 5.23, -0.48], [0.25, -0.37, 5.31]]}, {"site": "Zr10", "mean": 5.6, "tensor": [[4.98, -1.01, -0.23], [-1.04, 6.25, -0.47], [-0.28, -0.33, 5.58]]}, {"site": "Zr11", "mean": 5.23, "tensor": [[5.32, 0.42, 0.5], [0.13, 5.19, -0.06], [0.51, 0.19, 5.18]]}, {"site": "Zr12", "mean": 5.05, "tensor": [[5.06, 0.31, -0.08], [0.14, 5.18, 0.44], [-0.1, 0.07, 4.91]]}, {"site": "Zr13", "mean": 5.24, "tensor": [[5.66, 0.08, -0.31], [0.27, 5.12, 0.32], [-0.21, 0.37, 4.95]]}, {"site": "Zr14", "mean": 5.33, "tensor": [[5.78, 0.01, -0.12], [0.02, 5.17, -0.62], [-0.22, -0.68, 5.02]]}, {"site": "O1", "mean": -2.79, "tensor": [[-3.15, -0.04, 0.12], [0.06, -2.57, -0.02], [0.16, -0.01, -2.66]]}, {"site": "O2", "mean": -2.76, "tensor": [[-2.72, -0.1, 0.01], [0.08, -2.71, 0.34], [-0.03, 0.21, -2.84]]}, {"site": "O3", "mean": -2.73, "tensor": [[-2.5, 0.15, 0.31], [0.12, -2.86, 0.56], [0.08, 0.5, -2.83]]}, {"site": "O4", "mean": -2.62, "tensor": [[-2.72, 0.14, 0.08], [-0.08, -2.63, -0.03], [-0.03, -0.01, -2.52]]}, {"site": "O5", "mean": -2.8, "tensor": [[-2.36, 0.57, 0.61], [0.73, -3.16, 0.54], [0.48, 0.54, -2.88]]}, {"site": "O6", "mean": -2.78, "tensor": [[-2.78, -0.63, -0.02], [-0.59, -2.85, -0.38], [0.05, -0.37, -2.73]]}, {"site": "O7", "mean": -2.61, "tensor": [[-2.96, 0.08, 0.08], [0, -2.23, -0.22], [0.11, -0.26, -2.63]]}, {"site": "O8", "mean": -2.61, "tensor": [[-2.72, 0.34, -0.25], [0.22, -2.19, 0.1], [-0.12, 0.05, -2.91]]}, {"site": "O9", "mean": -2.77, "tensor": [[-2.99, 0.6, 0.26], [0.59, -2.87, -0.4], [0.26, -0.24, -2.45]]}, {"site": "O10", "mean": -2.85, "tensor": [[-2.25, -0.77, 0.06], [-0.85, -2.96, -0.65], [0.18, -0.43, -3.35]]}, {"site": "O11", "mean": -2.73, "tensor": [[-2.91, -0.63, 0.1], [-0.66, -3.14, 0.36], [0.04, 0.31, -2.13]]}, {"site": "O12", "mean": -2.83, "tensor": [[-2.97, 0.45, 0.07], [0.41, -2.59, -0.48], [0.08, -0.62, -2.95]]}, {"site": "O13", "mean": -2.64, "tensor": [[-2.41, -0.22, 0.52], [-0.11, -2.34, 0.67], [0.39, 0.55, -3.17]]}, {"site": "O14", "mean": -2.8, "tensor": [[-3.05, 0.85, 0.12], [0.85, -2.67, -0.75], [-0.09, -0.85, -2.68]]}, {"site": "O15", "mean": -2.85, "tensor": [[-3.34, -0.97, -0.27], [-1.05, -3.48, 0.49], [-0.34, 0.34, -1.73]]}, {"site": "O16", "mean": -2.67, "tensor": [[-2.65, 0.31, 0.01], [0.34, -2.66, -0.37], [-0.01, -0.32, -2.71]]}, {"site": "O17", "mean": -2.69, "tensor": [[-2.44, 0.3, -0.25], [0.29, -2.63, -0.07], [0.1, 0.03, -2.99]]}, {"site": "O18", "mean": -2.61, "tensor": [[-2.2, -0.12, 0.13], [-0.07, -2.87, -0.18], [0.16, -0.28, -2.75]]}, {"site": "O19", "mean": -2.75, "tensor": [[-2.81, 0.24, -0.14], [0.17, -3.1, 0.08], [0.13, 0.09, -2.34]]}, {"site": "O20", "mean": -2.8, "tensor": [[-2.61, -0.12, -0.1], [-0.02, -2.91, 0.11], [-0.16, 0.26, -2.88]]}, {"site": "O21", "mean": -2.68, "tensor": [[-2.56, 0.05, -0.09], [-0.17, -2.61, 0.07], [-0.09, 0.03, -2.86]]}, {"site": "O22", "mean": -2.68, "tensor": [[-2.62, 0.18, 0.04], [0.2, -3.06, 0.38], [-0.04, 0.39, -2.35]]}, {"site": "N1", "mean": -3.45, "tensor": [[-3.88, 0.1, -0.22], [0.05, -3.26, -0.44], [-0.21, -0.35, -3.2]]}, {"site": "N2", "mean": -3.34, "tensor": [[-3.34, -0.27, 0.37], [-0.24, -3.14, 0.33], [0.44, 0.53, -3.53]]}, {"site": "N3", "mean": -3.37, "tensor": [[-3.13, -0.3, -0.27], [-0.22, -3.15, -0.2], [-0.2, -0.2, -3.82]]}, {"site": "N4", "mean": -3.45, "tensor": [[-3.87, -0.18, -0.31], [-0.2, -3.03, -0.05], [-0.35, -0.07, -3.47]]}]}, "structure": {"cell": {"a": 8.08, "b": 8.09, "c": 8.12, "alpha": 72.8, "beta": 72.28, "gamma": 72.46}, "sites": [["Zr", "1a", 0, 0, 0], ["Zr", "1a", 0.0128, 0.8403, 0.6352], ["Zr", "1a", 0.0834, 0.5769, 0.284], ["Zr", "1a", 0.1568, 0.3866, 0.9206], ["Zr", "1a", 0.2127, 0.1876, 0.5854], ["Zr", "1a", 0.3302, 0.9456, 0.2369], ["Zr", "1a", 0.3958, 0.6948, 0.8932], ["Zr", "1a", 0.4401, 0.5077, 0.5375], ["Zr", "1a", 0.5212, 0.317, 0.1823], ["Zr", "1a", 0.6052, 0.1012, 0.7932], ["Zr", "1a", 0.6917, 0.8857, 0.4111], ["Zr", "1a", 0.7474, 0.702, 0.0441], ["Zr", "1a", 0.8064, 0.491, 0.7146], ["Zr", "1a", 0.893, 0.2254, 0.3389], ["O", "1a", 0.1144, 0.0537, 0.4419], ["O", "1a", 0.1201, 0.144, 0.1164], ["O", "1a", 0.2007, 0.9408, 0.7674], ["O", "1a", 0.2087, 0.8007, 0.1162], ["O", "1a", 0.2517, 0.7353, 0.4468], ["O", "1a", 0.2734, 0.5959, 0.7648], ["O", "1a", 0.2855, 0.4717, 0.0779], ["O", "1a", 0.308, 0.4175, 0.392], ["O", "1a", 0.442, 0.0655, 0.4048], ["O", "1a", 0.4829, 0.1453, 0.0586], ["O", "1a", 0.5147, 0.871, 0.9381], ["O", "1a", 0.5668, 0.7644, 0.2734], ["O", "1a", 0.5793, 0.7004, 0.6296], ["O", "1a", 0.6401, 0.3881, 0.3508], ["O", "1a", 0.6489, 0.351, 0.6932], ["O", "1a", 0.7791, 0.1266, 0.1886], ["O", "1a", 0.8849, 0.7921, 0.1945], ["O", "1a", 0.9213, 0.6901, 0.509], ["O", "1a", 0.9503, 0.5985, 0.8249], ["O", "1a", 0.9504, 0.4746, 0.1572], ["O", "1a", 0.9843, 0.3671, 0.4853], ["O", "1a", 0.9962, 0.263, 0.8232], ["N", "1a", 0.3509, 0.2653, 0.7179], ["N", "1a", 0.6274, 0.5181, 0.9774], ["N", "1a", 0.7751, 0.0211, 0.5471], ["N", "1a", 0.8458, 0.9315, 0.8737]], "relaxed_in": "r²SCAN", "starting_structure": "a calculated one from the Materials Project"}, "ground_state": {"method": "r²SCAN", "program": "dft", "energy_above_hull_meV_per_atom": 36, "magnetic_order": "none"}, "run_times": {"this_property": ["HSE06 single point (40 atoms, 8 k-points): 23 s on 16 vCPUs (AMD EPYC).", "HSE06 DFPT permittivity and Born charges with their ground state (40 atoms, 8 k-points, further k-points of its own for the field's response): 5.0 min on 16 vCPUs (Intel Xeon).", "Together these used 87 vCPU-minutes."]}}